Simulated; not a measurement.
{"formula": "Mn3O4", "space_group": "I4_1/amd", "property": "how the gap and the moments change with volume and pressure", "method": {"name": "a calculation under pressure, starting from the crystal as relaxed in rVV10", "program": "VASP 6.6.1", "run_in": "rVV10", "as_run": ["VASP calculated the response to pressure, in rVV10."], "in_general": "The crystal is held at 2% less and more volume, or 1% if its gap is narrow, with its shape and atoms relaxed, in the ground state's own method and magnetic order. The gap is that method's own, and not a hybrid's. No slope counts where the two sides differ widely, as when another band edge or spin state takes over. Our DFT code or VASP gives each cell's forces, stress, moments and levels. Our DFT code relaxes the atoms, and our own scripts do so for VASP, whose stress they correct for its cutoff. They also choose the cells and take differences."}, "values": {"gap's_slope_with_the_logarithm_of_the_volume_in_eV": 2.95, "gap's_slope_with_pressure_in_meV_per_GPa": -24.1, "least_direct_gap's_slope_with_the_logarithm_of_the_volume_in_eV": 2.96, "growth_of_the_moments_for_1%_more_volume_in_%": 0.31, "bulk_modulus_under_hydrostatic_pressure_in_GPa": 123}, "structure": {"origin_choice": 2, "cell": {"a": 5.785, "c": 9.483}, "sites": [["Mn", "4a", 0, 0.75, 0.125], ["Mn", "8d", 0, 0, 0.5], ["O", "16h", 0, 0.0252, 0.2553]], "relaxed_in": "rVV10", "starting_structure": "a measured one from the Crystallography Open Database"}, "notes_on_the_results": {"notes": ["VASP calculated the response to pressure, in rVV10.", "Under pressure: with 2% less and more volume (steps of 0.02 in ln V), and the shape and atoms relaxed, in the same magnetic order, the pressure changes by +2.59 and −2.31 GPa, which is a bulk modulus of 123 GPa. Each 1% of volume changes a by 0.20% and c by 0.60%.", "The rVV10 gap changes by −60 meV when squeezed and by +58 meV when stretched, so dE/d ln V is 2.95 eV and dE/dP is −24.1 meV per GPa.", "The least direct gap changes by −60 meV when squeezed and by +58 meV when stretched, so its dE/d ln V is 2.96 eV and its dE/dP is −24.1 meV per GPa.", "The integral of the spin density's size, which is 1.70 μB per atom, changes by −0.65% when squeezed and by +0.58% when stretched, so d ln m/d ln V is 0.31."]}, "run_times": {"this_calculation": ["The learned potential PET-OMat, finite-difference Hessian to precondition DFT's relaxation, 8 runs (14 atoms): 9 to 13 s each on 4 vCPUs (Intel Xeon), summing to 82 s.", "VASP, rVV10 relaxation in a fixed cell, 8 runs (14 atoms, 245 k-points, spin-polarised): from 6.5 min (2 steps) to 15 min (4 steps) on 16 vCPUs (AMD EPYC), summing to 70 min.", "VASP, rVV10 single point with band energies, 3 runs (14 atoms, 245 k-points, bands at 79 k-points, spin-polarised): 9.1 to 12 min each on 16 vCPUs (AMD EPYC), summing to 31 min.", "Together these used 27 vCPU-hours."]}}